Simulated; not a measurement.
{"formula": "AgNiCoF6", "space_group": "C2/c", "property": "band gap", "method": {"name": "HSE06, without phonons or spin–orbit coupling", "program": "dft", "known_error": "In our tests on 44 magnetic insulators of 3d metals, HSE06 missed the measured gap, mostly an edge of absorption, by 0.7 eV on average, and was usually too wide."}, "notes": ["Whether the gap is direct is judged in the zone of the magnetic cell, which is twice as large as the crystal's primitive cell and folds its bands.", "HSE06 can hold up moments and open a false gap in a compound that is really a metal, as many with one d electron or a mixed valence are.", "The remaining notes are on the crystal's structure and ground state.", "The crystal's structure is within 0.1 Å of space group P-31c.", "r²SCAN+U can choose the wrong magnetic order, or give one to a crystal that really has none.", "With a U, an order of the d orbitals can distort a crystal far more than it really does."], "values": {"band_gap_eV": 1.75, "gap_type": "direct", "least_direct_gap_eV": 1.75, "sizes_of_the_largest_moments_within_atomic_spheres_μB": {"Co": 3.19, "Ni": 1.76, "F": 0.13}}, "structure": {"cell": {"a": 5.242, "b": 9.094, "c": 10.004, "beta": 90.52}, "sites": [["Ag", "4a", 0, 0, 0], ["Ni", "4e", 0, 0.3301, 0.25], ["Co", "4e", 0, 0.6653, 0.25], ["F", "8f", 0.1343, 0.4963, 0.8537], ["F", "8f", 0.1761, 0.1882, 0.8547], ["F", "8f", 0.1912, 0.1803, 0.3569]], "relaxed_in": "r²SCAN+U (U = 2.4 eV on Ni and 2.3 eV on Co)", "starting_structure": "a calculated one from the Alexandria database"}, "ground_state": {"method": "r²SCAN+U", "program": "dft", "energy_above_hull_meV_per_atom": 35, "band_gap_eV": 0.47, "magnetic_order": "antiferromagnetic"}, "notes_on_the_results": {"notes": ["The remaining notes are on the crystal's structure and ground state.", "The crystal's relaxation began in space group P-31c with 18 atoms in the primitive cell, and didn't keep that symmetry."]}, "run_times": {"this_property": ["HSE06 single point with band energies (36 atoms, 16 k-points, bands at 7 k-points, spin-polarised): 1.7 min on 32 vCPUs (AMD EPYC)."]}}